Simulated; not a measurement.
{"formula": "CaSb2F12", "space_group": "C2", "property": "refractive index and optical absorption", "method": {"name": "r²SCAN+rVV10 by independent particles, moved to HSE06's gap, without excitons, local fields, phonons or spin–orbit coupling", "program": "dft", "known_error": "In our tests on 54 crystals with direct gaps over 1.2 eV, it missed the refractive index measured below the gap by 3% on average, while Abbe numbers were about a quarter too high, and absorption near the edge was often only half the measured."}, "notes": ["Local fields would lower the index and the absorption most for light polarised perpendicular to its layers. In our tests on four layered semiconductors, that index less the one within the layers was 0.2 to 0.6 too high, so a large birefringence may be half the real one, and a small one many times too small or of the wrong sign. If p, d or f levels of Sb form a band edge, spin–orbit coupling mixes them, which can brighten a weak or forbidden transition, though not one that parity forbids, and can shrink the spread between polarisations.", "The onsets rest on HSE06's gap, which is too narrow in such halides, and leave out excitons, which lower a real edge and so take back part of that error. In our tests on five, that gap lay from 1.5 eV under the measured edge of absorption to 0.3 above it.", "The remaining notes are on the crystal's structure and ground state.", "The gap of a halide in r²SCAN+rVV10 is typically 25 to 35% too narrow, by our tests."], "caution": "The crystal's structure or ground state is in some doubt; see the notes after the results.", "values": {"refractive_index_at_long_wavelengths": 1.45, "electronic_permittivity": 2.1, "refractive_index_at_589_nm": 1.46, "birefringence_at_long_wavelengths": 0.004, "birefringence_at_589_nm": 0.005, "abbe_number": 84, "onset_of_direct_absorption_at_1_per_μm_eV": 7.34, "onset_above_band_gap_eV": 0.09, "onset_of_direct_absorption_at_10_per_μm_eV": 7.89, "direct_absorption_at_589_nm_per_μm": 0, "efficiency_of_an_ideal_solar_cell_0.5_μm_thick_by_direct_absorption_percent": 0.0}, "structure": {"cell": {"a": 5.096, "b": 8.771, "c": 9.594, "beta": 100.69}, "sites": [["Ca", "2a", 0, 0, 0], ["Sb", "4c", 0.0962, 0.6661, 0.2765], ["F", "4c", 0.0956, 0.5188, 0.8573], ["F", "4c", 0.0995, 0.8121, 0.8574], ["F", "4c", 0.1589, 0.1678, 0.8576], ["F", "4c", 0.1881, 0.6643, 0.6269], ["F", "4c", 0.21, 0.0076, 0.6267], ["F", "4c", 0.2154, 0.3262, 0.6263]], "relaxed_in": "r²SCAN+rVV10", "starting_structure": "a guess, made by putting other elements into another crystal's structure, and relaxing or resizing it with learned potentials"}, "ground_state": {"method": "r²SCAN+rVV10", "program": "dft", "energy_above_hull_meV_per_atom": 7, "magnetic_order": "none"}, "notes_on_the_results": {"notes": ["Every transition is moved up by 1.51 eV, which makes the least direct gap 7.31 eV, as in HSE06. The band gap in HSE06 is 7.25 eV, and without phonons nothing is absorbed between the two.", "The transition across r²SCAN+rVV10's least direct gap, at Γ, is weak: its Kane energy 2|p|²/m is 0.99 eV, as a mean over polarisations. That is summed over the 3 transitions within about 0.03 eV of the lowest. The first transition at that point whose mean Kane energy is 1 eV or more lies 0.26 eV higher.", "Some polarisation reaches 1 per μm at 7.32 eV, and at 7.56 eV all of them do, a spread of 0.23 eV. The first polarisation lies at 5° from a and the last nearly perpendicular to the ab plane, 89° apart.", "Up to 14 eV, the mean ε₂, smoothed by 0.1 eV, has peaks of 1.1 at 9.2 eV and 3.7 at 11.9 eV.", "The remaining notes are on the crystal's structure and ground state.", "The crystal's relaxation began in space group P1 with 15 atoms in the primitive cell, and ended within 0.03 Å of the higher symmetry of space group C2.", "The crystal lies 7 meV per atom above another structure of this formula, one built by analogy with a form of MnSb₂F₁₂, in space group P-1."]}, "run_times": {"this_property": ["HSE06 single point with band energies (15 atoms, 32 k-points, bands at 6 k-points): 24 s on 16 vCPUs (AMD EPYC).", "r²SCAN+rVV10 single point with independent-particle optics (15 atoms, 96 k-points, 24-point k-mesh for the optics, 116 bands, k·p interpolation between the k-points): 27 s on 16 vCPUs (AMD EPYC).", "r²SCAN+rVV10 single point with independent-particle optics (15 atoms, 96 k-points, 1 k-point for the optics, 37 empty bands): 19 s on 16 vCPUs (AMD EPYC).", "Together these used 19 vCPU-minutes."]}}